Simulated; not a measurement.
{"formula": "NaCaVO4", "space_group": "Cmcm", "property": "infrared spectrum", "method": {"name": "r²SCAN, from the harmonic vibrations at Γ and the Born charges", "program": "dft", "known_error": "In our tests of r²SCAN on 200 measured infrared and Raman lines of 41 crystals, half of the frequencies were within 1.6% and nine in ten within 7%, soft ones worst, but no intensity was compared with a measurement."}, "notes": ["By symmetry, the optical modes are 6Ag + 5B1g + 2B2g + 5B3g, seen in Raman spectra alone; 6B1u + 7B2u + 5B3u, seen in infrared spectra alone; and 3Au, seen in neither.", "Only a few kinds of bond are examined in naming a mode's motion, so it may also stretch others.", "The lines are at their harmonic, transverse frequencies, and a negative one is imaginary. Stability away from Γ wasn't calculated. Intensities are areas, averaged over directions and for a mole of the formula as it's written. A relative one has the largest as 100, and is null where symmetry forbids the line. Brackets give the direction of the field that is absorbed. Only the main shares of the kinetic energy are given.", "The remaining notes are on the crystal's structure and ground state.", "In a chromate or an alkali metal's vanadate, the gap in r²SCAN can be too wide, as four were by 15 to 23% in our tests."], "caution": "The crystal's structure or ground state is in some doubt; see the notes after the results.", "structure": {"cell": {"a": 5.917, "b": 9.263, "c": 7.081}, "sites": [["Na", "4a", 0, 0, 0], ["Ca", "4c", 0, 0.3192, 0.25], ["V", "4c", 0, 0.6453, 0.25], ["O", "8f", 0, 0.2477, 0.5549], ["O", "8g", 0.228, 0.531, 0.25]], "relaxed_in": "r²SCAN", "starting_structure": "a calculated one from the Materials Project"}, "values": {"infrared_active_lines": 18, "strongest_line_cm-1": null, "as_calculated_for_the_unstable_structure": {"strongest_line_cm-1": 826, "its_intensity_km_per_mol": 1241, "total_intensity_km_per_mol": 3884, "highest_polar_longitudinal_frequency_cm-1": 949, "lines": [{"frequency_cm-1": -100, "symmetry": "B3u (∥ a)", "relative_intensity": 12, "raman_active": false, "kinetic_energy": "O 58%, Ca 38%"}, {"frequency_cm-1": -52, "symmetry": "B1g", "relative_intensity": null, "raman_active": true, "kinetic_energy": "Ca 71%, O 26%"}, {"frequency_cm-1": 44, "symmetry": "B3g", "relative_intensity": null, "raman_active": true, "kinetic_energy": "Ca 41%, O 37%, V 23%"}, {"frequency_cm-1": 84, "symmetry": "Au", "relative_intensity": null, "raman_active": false, "kinetic_energy": "O 98%", "motion": "turns VO₄ groups"}, {"frequency_cm-1": 133, "symmetry": "Ag", "relative_intensity": null, "raman_active": true, "kinetic_energy": "V 37%, Ca 32%, O 31%", "motion": "shifts VO₄ groups"}, {"frequency_cm-1": 146, "symmetry": "B1g", "relative_intensity": null, "raman_active": true, "kinetic_energy": "O 58%, V 42%", "motion": "shifts VO₄ groups"}, {"frequency_cm-1": 149, "symmetry": "B1u (∥ c)", "relative_intensity": 0, "raman_active": false, "kinetic_energy": "Na 50%, O 33%, Ca 17%"}, {"frequency_cm-1": 164, "symmetry": "B3u (∥ a)", "relative_intensity": 0, "raman_active": false, "kinetic_energy": "O 40%, Ca 36%, Na 23%"}, {"frequency_cm-1": 175, "symmetry": "B1g", "relative_intensity": null, "raman_active": true, "kinetic_energy": "O 69%, Ca 26%", "motion": "turns VO₄ groups"}, {"frequency_cm-1": 175, "symmetry": "Au", "relative_intensity": null, "raman_active": false, "kinetic_energy": "Na 97%"}, {"frequency_cm-1": 177, "symmetry": "B2g", "relative_intensity": null, "raman_active": true, "kinetic_energy": "O 100%", "motion": "turns VO₄ groups"}, {"frequency_cm-1": 197, "symmetry": "B3g", "relative_intensity": null, "raman_active": true, "kinetic_energy": "O 65%, V 29%"}, {"frequency_cm-1": 207, "symmetry": "B3u (∥ a)", "relative_intensity": 12, "raman_active": false, "kinetic_energy": "Na 63%, O 31%"}, {"frequency_cm-1": 208, "symmetry": "B1u (∥ c)", "relative_intensity": 4, "raman_active": false, "kinetic_energy": "Na 71%, O 18%"}, {"frequency_cm-1": 216, "symmetry": "B2u (∥ b)", "relative_intensity": 6, "raman_active": false, "kinetic_energy": "Na 83%"}, {"frequency_cm-1": 221, "symmetry": "Ag", "relative_intensity": null, "raman_active": true, "kinetic_energy": "Ca 64%, O 27%"}, {"frequency_cm-1": 236, "symmetry": "B2u (∥ b)", "relative_intensity": 20, "raman_active": false, "kinetic_energy": "Ca 58%, O 17%, Na 16%"}, {"frequency_cm-1": 246, "symmetry": "B1u (∥ c)", "relative_intensity": 6, "raman_active": false, "kinetic_energy": "Na 61%, O 24%"}, {"frequency_cm-1": 254, "symmetry": "B2u (∥ b)", "relative_intensity": 5, "raman_active": false, "kinetic_energy": "Na 86%"}, {"frequency_cm-1": 319, "symmetry": "B1u (∥ c)", "relative_intensity": 18, "raman_active": false, "kinetic_energy": "Ca 44%, O 42%"}, {"frequency_cm-1": 321, "symmetry": "Au", "relative_intensity": null, "raman_active": false, "kinetic_energy": "O 99%", "motion": "bends VO₄ groups"}, {"frequency_cm-1": 332, "symmetry": "B2g", "relative_intensity": null, "raman_active": true, "kinetic_energy": "O 100%", "motion": "bends VO₄ groups"}, {"frequency_cm-1": 338, "symmetry": "B3u (∥ a)", "relative_intensity": 1, "raman_active": false, "kinetic_energy": "O 69%, V 29%", "motion": "bends VO₄ groups"}, {"frequency_cm-1": 345, "symmetry": "B3g", "relative_intensity": null, "raman_active": true, "kinetic_energy": "O 51%, Ca 49%"}, {"frequency_cm-1": 376, "symmetry": "B1g", "relative_intensity": null, "raman_active": true, "kinetic_energy": "O 80%, V 18%", "motion": "bends VO₄ groups"}, {"frequency_cm-1": 377, "symmetry": "Ag", "relative_intensity": null, "raman_active": true, "kinetic_energy": "O 98%", "motion": "bends VO₄ groups"}, {"frequency_cm-1": 378, "symmetry": "B1u (∥ c)", "relative_intensity": 8, "raman_active": false, "kinetic_energy": "O 81%", "motion": "bends VO₄ groups"}, {"frequency_cm-1": 387, "symmetry": "B3g", "relative_intensity": null, "raman_active": true, "kinetic_energy": "O 82%", "motion": "bends VO₄ groups"}, {"frequency_cm-1": 402, "symmetry": "B2u (∥ b)", "relative_intensity": 2, "raman_active": false, "kinetic_energy": "O 86%", "motion": "bends VO₄ groups"}, {"frequency_cm-1": 448, "symmetry": "Ag", "relative_intensity": null, "raman_active": true, "kinetic_energy": "O 80%, V 16%", "motion": "bends VO₄ groups"}, {"frequency_cm-1": 449, "symmetry": "B2u (∥ b)", "relative_intensity": 6, "raman_active": false, "kinetic_energy": "O 85%", "motion": "bends VO₄ groups"}, {"frequency_cm-1": 802, "symmetry": "B1g", "relative_intensity": null, "raman_active": true, "kinetic_energy": "O 67%, V 33%", "motion": "stretches V–O antisymmetrically"}, {"frequency_cm-1": 817, "symmetry": "B3u (∥ a)", "relative_intensity": 50, "raman_active": false, "kinetic_energy": "O 67%, V 33%", "motion": "stretches V–O antisymmetrically"}, {"frequency_cm-1": 826, "symmetry": "B1u (∥ c)", "relative_intensity": 100, "raman_active": false, "kinetic_energy": "O 66%, V 34%", "motion": "stretches V–O antisymmetrically"}, {"frequency_cm-1": 832, "symmetry": "Ag", "relative_intensity": null, "raman_active": true, "kinetic_energy": "O 67%, V 32%", "motion": "stretches V–O antisymmetrically"}, {"frequency_cm-1": 840, "symmetry": "B2u (∥ b)", "relative_intensity": 40, "raman_active": false, "kinetic_energy": "O 80%, V 20%", "motion": "stretches V–O"}, {"frequency_cm-1": 869, "symmetry": "Ag", "relative_intensity": null, "raman_active": true, "kinetic_energy": "O 97%", "motion": "stretches V–O symmetrically"}, {"frequency_cm-1": 875, "symmetry": "B3g", "relative_intensity": null, "raman_active": true, "kinetic_energy": "O 66%, V 34%", "motion": "stretches V–O antisymmetrically"}, {"frequency_cm-1": 887, "symmetry": "B2u (∥ b)", "relative_intensity": 23, "raman_active": false, "kinetic_energy": "O 87%", "motion": "stretches V–O"}]}}, "ground_state": {"method": "r²SCAN", "program": "dft", "energy_above_hull_meV_per_atom": 92, "magnetic_order": "none"}, "notes_on_the_results": {"notes": ["No line or strength counts as a value, since the structure is unstable.", "The Born charges, as means over directions and each element's atoms, are 1.21 for Na, 2.49 for Ca, 3.03 for V and −1.68 for O. A line's dipole needn't follow from the mean Born charges, since their principal values run from 2.02 to 2.98 for Ca and from −3.28 to −0.83 for O.", "An imaginary frequency means that in r²SCAN the crystal would distort along that vibration. Moving the atoms along the vibration at 100i cm⁻¹ would lower the space group to Ama2.", "The remaining notes are on the crystal's structure and ground state.", "The crystal lies 92 meV per atom above another structure of this formula, one built by analogy with a form of NaCaAsO₄, in space group Pnma."]}, "run_times": {"this_property": ["r²SCAN DFPT Γ-point phonons, permittivity and Born charges with their ground state (14 atoms, 48 k-points, further k-points of its own for the field's response): 12 s on 16 vCPUs (AMD EPYC)."]}}